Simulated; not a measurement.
{"formula": "Pt8Ga2As", "space_group": "P4/mmm", "property": "orbital make-up of the electronic states", "method": {"name": "r²SCAN, with Löwdin's projections of the states", "program": "our DFT code", "known_error": "In our tests on 61 crystals, our DFT code and VASP agreed within 0.05 eV on a centre and 1 point on a share nine times in ten, but another choice of orbitals often changes a share by 10 to 60% of itself, and typically moves a centre by 0.1 eV, or by 0.3 for an early metal's d and 0.7 for a metal's p."}, "notes": ["Our DFT code projects the states on free atoms' orbitals, made orthogonal by Löwdin's method, and our own script averages over energy, so counts and shares are approximate.", "A shell's centre is the mean energy of the middle 80% of its filled states, over all its element's atoms, and its marks are the means around their 10% and 90% points. Its count includes its share of the bonds, so a formally empty shell has one too.", "Energies are from the Fermi level, and states are counted down to −12 eV, or −17 for Ga 4s, Ga 4p, As 4s and As 4p. A shell may have gaps between its marks, so its centre is a mean and needn't be a level. Weight in a distant band can pull a mark far out, and the centre too.", "Densities of states are of both spins, and are converged to about 5%, except beside narrow peaks and in dips. Those at the Fermi level are averaged over about 0.1 eV, so beside a steep edge they take in its tail.", "The rest of the states lies in shells that aren't named, such as most elements' outer s, or in no orbital, as between the atoms. Most metals' empty p shells aren't projected on, so their neighbours' counts and shares take in part of that weight.", "These states are calculated without spin–orbit coupling, which would split Pt 5d."], "structure": {"cell": {"a": 3.933, "c": 10.987}, "sites": [["Pt", "2e", 0, 0.5, 0.5], ["Pt", "2g", 0, 0, 0.3236], ["Pt", "4i", 0, 0.5, 0.1456], ["Ga", "2h", 0.5, 0.5, 0.3239], ["As", "1a", 0, 0, 0]], "relaxed_in": "r²SCAN", "starting_structure": "a calculated one, made by putting other elements into a structure from the Materials Project or the Crystallography Open Database and relaxing it with the learned potential PET-OMat"}, "values": {"filled_shells": {"Pt 5d": {"electrons_per_atom": 8.9, "centre_eV": -3.41, "lower_mark_eV": -6.0, "upper_mark_eV": -1.1}, "Ga 4s": {"electrons_per_atom": 1.2, "centre_eV": -7.03, "lower_mark_eV": -9.6, "upper_mark_eV": -0.7}, "Ga 4p": {"electrons_per_atom": 2.1, "centre_eV": -4.95, "lower_mark_eV": -7.8, "upper_mark_eV": -1.8}, "As 4s": {"electrons_per_atom": 1.6, "centre_eV": -12.8, "lower_mark_eV": -13.8, "upper_mark_eV": -5.2}, "As 4p": {"electrons_per_atom": 3.5, "centre_eV": -5.5, "lower_mark_eV": -7.8, "upper_mark_eV": -1.2}}, "states_at_the_fermi_level_per_eV_per_atom": 0.48, "mean_states_per_eV_per_atom_in_ranges_from_the_fermi_level": {"−1.5 to 0 eV": 0.79, "−0.3 to 0 eV": 0.61, "0 to 0.3 eV": 0.29, "0 to 1.5 eV": 0.33}, "shares_at_the_fermi_level_percent": {"Pt 5d": 91, "Ga 4p": 2, "Ga 4s": 2, "As 4p": 2, "the rest": 3}, "states_at_the_fermi_level_per_eV_per_atom_of_its_element": {"Pt 5d": 0.59, "Ga 4s": 0.062, "Ga 4p": 0.063, "As 4s": 0.005, "As 4p": 0.091}}, "ground_state": {"method": "r²SCAN", "program": "our DFT code", "energy_above_hull_meV_per_atom": 21, "magnetic_order": "none"}, "notes_on_the_results": {"notes": ["Within 1.5 eV of the Fermi level the density of states, per eV and atom and averaged over about 0.1 eV, is highest (1.37) at the lower end of that range. Within 1.5 eV of the Fermi level it is lowest (0.085) at +0.50 eV."]}, "run_times": {"this_property": ["Our DFT code, r²SCAN single point with density of states (11 atoms, 324 k-points, 1,734-point k-mesh for the density of states): 21 s on 16 vCPUs (AMD EPYC)."]}}